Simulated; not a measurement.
{"formula": "Na2Cr2SiS6", "space_group": "C2/m", "property": "electric field gradients and quadrupole couplings", "method": {"name": "r²SCAN", "program": "dft", "known_error": "In our tests on 74 crystals, none a known magnet or with a U, 83 quadrupole couplings lay typically 10% from the measured ones, but small ones can be far off, and in four salts with nearly degenerate d orbitals Fe's Mössbauer splittings were mostly 1.6 to 3 times too large."}, "notes": ["The gradients are for atoms at rest. Vzz is the tensor's principal value of largest size. A coupling is the size of eQVzz/h, for the isotope's tabulated quadrupole moment Q (Stone, IAEA, INDC(NDS)-0833, 2021). A site's number counts its element's sites in the structure's order.", "The gradients are those of the magnetic state, whose order, uneven filling of the orbitals or slight distortion can give a site a gradient or an asymmetry that the structure's symmetry forbids. Where it makes a site's atoms differ, the largest is given. An NQR line leaves out the hyperfine field of that order, which would split it.", "The remaining notes are on the crystal's structure and ground state.", "r²SCAN can choose the wrong magnetic order, or give one to a crystal that really has none."], "caution": "The crystal's structure or ground state is in some doubt; see the notes after the results.", "values": {"sites": {"Na": {"Vzz_1e21_V_per_m2": -0.54, "asymmetry": 0.07, "Vzz_axis": "at 48° to its shortest bond (to S)", "isotope": "23Na", "quadrupole_coupling_size_MHz": 1.35, "highest_NQR_line_MHz": 0.677}, "Cr": {"Vzz_1e21_V_per_m2": 0.73, "asymmetry": 0.57, "isotope": "53Cr", "quadrupole_coupling_size_MHz": 2.63, "highest_NQR_line_MHz": 1.39}, "Si": {"Vzz_1e21_V_per_m2": -0.94, "asymmetry": 0.12}, "S1": {"Vzz_1e21_V_per_m2": 5.61, "asymmetry": 0.33, "isotope": "33S", "quadrupole_coupling_size_MHz": 9.42, "highest_NQR_line_MHz": 4.79}, "S2": {"Vzz_1e21_V_per_m2": 4.77, "asymmetry": 0.56, "isotope": "33S", "quadrupole_coupling_size_MHz": 8.01, "highest_NQR_line_MHz": 4.21}}}, "structure": {"cell": {"a": 6.035, "b": 10.353, "c": 6.952, "beta": 106.87}, "sites": [["Na", "4g", 0, 0.1708, 0], ["Cr", "4h", 0, 0.3343, 0.5], ["Si", "2c", 0, 0, 0.5], ["S", "4i", 0.2504, 0, 0.305], ["S", "8j", 0.2263, 0.1614, 0.6932]], "relaxed_in": "r²SCAN", "starting_structure": "a calculated one from the Alexandria database"}, "ground_state": {"method": "r²SCAN", "program": "dft", "energy_above_hull_meV_per_atom": 17, "magnetic_order": "antiferromagnetic"}, "notes_on_the_results": {"notes": ["The remaining notes are on the crystal's structure and ground state.", "Without a U, the gap in r²SCAN of a compound with moments on an open d shell can be several times too narrow."]}, "run_times": {"this_property": ["r²SCAN single point with electric field gradients (22 atoms, 90 k-points, spin-polarised): 66 s on 16 vCPUs (Intel Xeon)."]}}